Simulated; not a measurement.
{"formula": "Cd4ZnTe5", "space_group": "R3m", "property": "Seebeck coefficient against doping and temperature", "of": {"carriers": "holes"}, "method": {"name": "Boltzmann equation at a constant relaxation time, on r²SCAN's bands with spin–orbit coupling and without rVV10", "program": "The DFT code and BoltzTraP2 26.3.1", "known_error": "In our tests on 18 doped crystals with gaps under 1 eV in r²SCAN, it missed 76 measured coefficients by 24 μV/K in the median, and nine in ten by under 100. Our checks add no k-points between the lines that a note describes, so a value can occasionally be off by several times what they show, above all where many bands cross near an edge, as in a supercell."}, "notes": ["Each mass is that of one parabolic band with as many holes and the same conductivity or Seebeck coefficient.", "The values without an axis are for grains of all orientations side by side.", "While one sign of carrier conducts, the coefficient depends on how the relaxation time changes with energy, and not on its length. The second set of values has scattering in proportion to the density of states, which in doped crystals missed measurements by more, nearly always falling short, and sometimes had the wrong sign.", "The highest power factor is sought among the dopings of 10¹⁷ to 10²¹ per cm³ that give the coefficient the carriers' own sign, and leave the Fermi level within 0.5 eV of the gap.", "Doping only moves the Fermi level in the static crystal's bands, which is crude at 10²¹ per cm³. Phonon drag and polarons are left out, and whether the crystal can be so doped or so heated isn't calculated.", "The remaining notes are on the crystal's structure and ground state.", "Without spin–orbit coupling, a narrow gap in r²SCAN+rVV10 of a compound of Sb, Te, Hg or Tl can be too wide as well as too narrow.", "With spin–orbit coupling a gap in r²SCAN+rVV10 is usually too narrow, so it needn't be nearer the real one than the gap without."], "caution": "Some of these results are doubtful; see the notes after them.", "values": {"net_doping_per_cm3": [1e+18, 1e+19, 1e+20, 1e+21], "seebeck_coefficient_microvolt_per_K": {"300 K": [415, 234, 102, 32], "600 K": [542, 348, 173, 63], "900 K": [590, 414, 228, 91]}, "seebeck_coefficient_with_scattering_by_density_of_states_microvolt_per_K": {"300 K": [318, 141, 57, 10], "600 K": [448, 257, 106, 23], "900 K": [266, 323, 151, 36]}, "seebeck_coefficient_by_axis_microvolt_per_K": {"a": {"300 K": [407, 226, 96, 31], "600 K": [534, 340, 169, 62], "900 K": [585, 408, 224, 91]}, "c": {"300 K": [472, 286, 126, 37], "600 K": [578, 382, 191, 67], "900 K": [605, 434, 241, 92]}}, "conductivity_over_relaxation_time_1e18_per_ohm_m_s": {"300 K": [0.055, 0.51, 4.2, 31], "600 K": [0.044, 0.43, 3.9, 31], "900 K": [0.039, 0.39, 3.7, 30]}, "conductivity_over_relaxation_time_by_axis_1e18_per_ohm_m_s": {"a": {"300 K": [0.073, 0.66, 5.0, 35], "600 K": [0.053, 0.52, 4.6, 35], "900 K": [0.047, 0.46, 4.3, 34]}, "c": {"300 K": [0.02, 0.21, 2.6, 23], "600 K": [0.024, 0.24, 2.5, 22], "900 K": [0.025, 0.24, 2.4, 22]}}, "undoped_seebeck_coefficient_microvolt_per_K": {"600 K": -552, "900 K": -367}, "undoped_seebeck_coefficient_with_scattering_by_density_of_states_microvolt_per_K": {"600 K": -781, "900 K": -521}, "undoped_seebeck_coefficient_by_axis_microvolt_per_K": {"a": {"600 K": -519, "900 K": -359}, "c": {"600 K": -640, "900 K": -391}}, "undoped_conductivity_over_relaxation_time_1e18_per_ohm_m_s": {"600 K": 0.00034, "900 K": 0.013}, "undoped_conductivity_over_relaxation_time_by_axis_1e18_per_ohm_m_s": {"a": {"600 K": 0.00038, "900 K": 0.014}, "c": {"600 K": 0.00027, "900 K": 0.0097}}, "undoped_carriers_of_each_sign_per_cm3": {"600 K": 1200000000000000.0, "900 K": 5.3e+16}, "fermi_level_below_the_valence_band_top_eV": {"300 K": [-0.06, 0.01, 0.11, 0.39], "600 K": [-0.18, -0.06, 0.08, 0.38], "900 K": [-0.34, -0.16, 0.04, 0.36]}, "conductivity_mass_in_electron_masses": {"300 K": [0.51, 0.55, 0.68, 0.9], "600 K": [0.65, 0.66, 0.72, 0.92], "900 K": [0.73, 0.73, 0.77, 0.94]}, "seebeck_mass_in_electron_masses": {"300 K": [0.54, 0.6, 0.79, 1.1], "600 K": [0.73, 0.74, 0.82, 1.1], "900 K": [0.83, 0.83, 0.87, 1.1]}, "highest_power_factor_over_relaxation_time_1e10_W_per_m_K2_s": {"300 K": 4.3, "600 K": 13, "900 K": 25}, "doping_at_that_power_factor_per_cm3": {"300 K": 9e+19, "600 K": 2e+20, "900 K": 7e+20}, "seebeck_coefficient_at_that_power_factor_microvolt_per_K": {"300 K": 106, "600 K": 122, "900 K": 106}, "gap_of_these_bands_eV": 0.92}, "structure": {"cell": {"a": 4.543, "c": 55.94}, "sites": [["Cd", "3a", 0, 0, 0], ["Cd", "3a", 0, 0, 0.1969], ["Cd", "3a", 0, 0, 0.4015], ["Cd", "3a", 0, 0, 0.5985], ["Zn", "3a", 0, 0, 0.7997], ["Te", "3a", 0, 0, 0.1465], ["Te", "3a", 0, 0, 0.3512], ["Te", "3a", 0, 0, 0.5482], ["Te", "3a", 0, 0, 0.7526], ["Te", "3a", 0, 0, 0.9497]], "relaxed_in": "r²SCAN+rVV10", "starting_structure": "a calculated one from the Alexandria database"}, "ground_state": {"method": "r²SCAN+rVV10", "program": "dft", "energy_above_hull_meV_per_atom": 14, "magnetic_order": "none"}, "notes_on_the_results": {"notes": ["The undoped crystal's own electrons and holes change the coefficient by 10 μV/K or more up to 10¹⁸ per cm³ at 900 K, and the second set's often at heavier doping and lower temperature too. Those values hang on the gap, and on giving electrons and holes the same relaxation time. r²SCAN usually makes a gap too narrow. HSE06 gives these bands a gap of 1.28 eV.", "The bands have a gap of 0.92 eV, against a gap of 1.19 eV without spin–orbit coupling.", "The sums count the calculated bands' states within 1.2 eV of the band edges, with BoltzTraP2's limit on the Fermi function's argument (fd._FD_XMAX) set to 60. For the second set, our script finds the mean squared velocity at each energy in bins of 0.005 meV, on up to eight randomly shifted k-meshes.", "BoltzTraP2 interpolated the bands from 211 k-points that symmetry leaves distinct, and misses further points near the edges by about 2 meV. The crystal's lattice planes lie up to 18.6 Å apart, so each k-point near a band edge was put on a line of 16 across the zone, at right angles to those planes. As a check, the sums were repeated with lines of half as many, and with a Fourier series that is smoother from one line to the next, each time with other random shifts. That changes the given tables of Seebeck coefficients and conductivities by 5% or less, with a coefficient's size taken as at least 86 μV/K and at most 500.", "The undoped values hang on the gap, and the coefficient above all on the assumption that electrons and holes have the same relaxation time. At 600 and 900 K they hold only for a perfect crystal, since a real one's defects can outnumber so few carriers. At 300 K so few carriers cross the gap that they aren't given."]}, "run_times": {"this_property": ["r²SCAN single point, 2 runs (10 atoms): 5 s (25 k-points) and 25 s (128 k-points) on 4 vCPUs.", "r²SCAN single point with band energies (10 atoms, 25 k-points, bands at 35 k-points): 5 s on 16 vCPUs (AMD EPYC).", "r²SCAN single point with band energies (10 atoms, 25 k-points, bands at 7 k-points): 12 s on 4 vCPUs (Intel Xeon 6975P-C).", "r²SCAN+SOC single point with band energies, 5 runs (10 atoms, 25 k-points): from 16 s (bands at 10 k-points) to 4.7 min (bands at 156 k-points) on 16 vCPUs, summing to 6.4 min.", "BoltzTraP2, band interpolation and Boltzmann transport, 3 runs (10 atoms, 26 bands): from 48 s (211 irreducible k-points) to 1.7 min (123 irreducible k-points) on 4 vCPUs (AMD EPYC), summing to 3.6 min.", "Together these used 2.0 vCPU-hours."]}}